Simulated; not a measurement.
{"formula": "Ba2CoWO6", "space_group": "Fm-3m", "property": "the electronic and static permittivities, Born charges and optical vibrations at Γ", "method": {"name": "the dielectric response, starting from the crystal as relaxed in r²SCAN+U (U = 2.3 eV on Co and 3 eV on W)", "program": "our DFT code", "run_in": "r²SCAN+U, with HSE06's ε∞", "as_run": ["Our DFT code calculated the vibrations at Γ and the Born charges in r²SCAN+U, from the forces and the Berry phases with atoms moved, for the relaxed crystal, in its magnetic order and averaged over that order's domains. Perturbation theory here doesn't take that functional with spin, so the electronic permittivity is HSE06's, on the same structure. In our tests HSE06's electronic permittivity was 5% below the measured one in MnO, and 7 to 25% below PBEsol+U's in four oxides."], "by_quantity": ["birefringence: HSE06, on the structure from r²SCAN+U, of the electrons alone, at long wavelengths; in size", "electronic permittivity: HSE06, on the structure from r²SCAN+U", "refractive index: HSE06, on the structure from r²SCAN+U, of the electrons alone, at long wavelengths"], "in_general": "Perturbation theory gives the electronic permittivity and, except in most magnets, the Born charges. Where it can't take the ground state's functional, another stands in. Harmonic vibrations give the ions' part. Against measurements, r²SCAN's electronic permittivity was typically 5% off (HSE06's 2%), at worst 31% high or 66% low, and the top frequency 3%. Across 120 crystals, r²SCAN's static permittivity was typically 4% off below 20, and 21% above. Our DFT code gives the electrons' response and force constants. A repeat uses VASP. Our own scripts take slopes where runs give only forces or Berry phases, impose symmetry and sum rules, find the modes, and apply Gonze and Lee's formulas."}, "notes": ["Our DFT code calculated the vibrations at Γ and the Born charges in r²SCAN+U, from the forces and the Berry phases with atoms moved, for the relaxed crystal, in its magnetic order and averaged over that order's domains. Perturbation theory here doesn't take that functional with spin, so the electronic permittivity is HSE06's, on the same structure. In our tests HSE06's electronic permittivity was 5% below the measured one in MnO, and 7 to 25% below PBEsol+U's in four oxides."], "structure": {"cell": {"a": 8.125}, "sites": [["Ba", "8c", 0.25, 0.25, 0.25], ["Co", "4a", 0, 0, 0], ["W", "4b", 0.5, 0.5, 0.5], ["O", "24e", 0.2627, 0, 0]], "relaxed_in": "r²SCAN+U (U = 2.3 eV on Co and 3 eV on W)", "starting_structure": "a measured one from the Crystallography Open Database"}, "values": {"electronic_permittivity": "4.49 (in HSE06, on the structure from r²SCAN+U)", "static_permittivity": 21.9, "refractive_index": "2.119 (in HSE06, on the structure from r²SCAN+U)", "birefringence": "0 (in HSE06, on the structure from r²SCAN+U)", "lowest_optical_vibration_at_Γ_in_cm⁻¹": "120 (in r²SCAN+U)", "highest_vibration_at_Γ_without_the_longitudinal_shift_in_cm⁻¹": "812 (in r²SCAN+U)", "highest_vibration_at_Γ_with_the_longitudinal_shift_in_cm⁻¹": 812}, "notes_on_the_results": {"notes": ["Electronic permittivity ε∞, with the ions held: 4.49. Well below the gap and above the vibrations, the mean gives a refractive index of 2.119.", "Born charges in e, as means over directions: Ba +2.82, Co +2.84, W +7.27, O −2.63 (principal values −4.19, −1.84 and −1.84).", "Static permittivity, with the ions free and the cell held: 21.9. Of the 17.4 that the ions add to the mean, 5.93 comes from the vibration at 308 cm⁻¹ (kinetic energy 60% O and 38% W), 5.47 from that at 206 cm⁻¹ (81% Co and 14% O) and 4.62 from that at 132 cm⁻¹ (55% Ba, 24% W and 13% O). The polar vibrations' mean frequency, weighted by what each adds and taken over inverse squares, is 194 cm⁻¹.", "Optical vibrations at Γ, without the longitudinal shift, in cm⁻¹: 120 (×3), 132* (×3), 133 (×3), 206* (×3), 270 (×3), 308* (×3), 430 (×3), 549 (×2), 571* (×3), 812. Those marked * are infrared-active. The lowest one's kinetic energy is 100% Ba, and the highest one's 100% O. With the field that a long polar wave brings, the polar vibrations reach 711 cm⁻¹ at most, so the highest frequency is still the 812 of one that isn't polar.", "For comparison, the crystal was relaxed again and calculated wholly in PBEsol, with a U of 3.32 eV on Co and 6.2 eV on W. Its volume there is 2.0% smaller. That gives a mean electronic permittivity of 5.30 and a static one of 23.8, with the lowest vibration at 113 cm⁻¹."]}, "run_times": {"this_calculation": ["Our DFT code, r²SCAN+U finite-difference Γ-point phonons with their ground state (20 atoms, 64 k-points, spin-polarised): 40 min on 16 vCPUs (Intel Xeon).", "Our DFT code, r²SCAN+U single point with Berry-phase polarisation, 19 runs (20 atoms, 75 k-points, spin-polarised): 35 s to 2.9 min each on 16 vCPUs, summing to 32 min.", "Our DFT code, HSE06 single point (20 atoms, 18 k-points, spin-polarised): 1.9 min on 16 vCPUs (AMD EPYC).", "Our DFT code, HSE06 DFPT permittivity and Born charges with their ground state (20 atoms, 18 k-points, spin-polarised): 6.5 min on 32 vCPUs (Intel Xeon).", "Our DFT code, PBEsol+U single point, 4 runs (20 atoms, spin-polarised): from 9 s (24 k-points, light settings) to 62 s (32 k-points) on 4 vCPUs (AMD EPYC), summing to 1.9 min.", "Our DFT code, PBEsol+U search for the lowest filling of the orbitals, 2 runs (20 atoms, 15 k-points, spin-polarised, light settings): 7 to 72 s each on 4 vCPUs (AMD EPYC).", "Our DFT code, PBEsol+U relaxation, 2 runs (20 atoms, spin-polarised): 41 s (160 k-points, 2 steps) and 64 s (32 k-points, 12 steps) on 16 vCPUs (AMD EPYC).", "Our DFT code, PBEsol+U single point with band energies, 4 runs (20 atoms, 160 k-points, spin-polarised): from 20 s (bands at 27 k-points) to 35 s (bands at 53 k-points) on 16 vCPUs, summing to 1.9 min.", "Our DFT code, PBEsol+U DFPT Γ-point phonons, permittivity and Born charges with their ground state (20 atoms, 64 k-points, 64-point k-mesh for the field's response in a reduced basis, spin-polarised): 39 min on 16 vCPUs (Intel Xeon).", "Together these used 35 vCPU-hours."]}}